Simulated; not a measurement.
{"formula": "Cr2O3F", "space_group": "Imma", "property": "plasma frequency and Fermi velocity", "method": {"name": "r²SCAN+U (U = 1 eV on Cr)", "program": "The DFT code and BoltzTraP2 26.3.1", "known_error": "In our tests on 28 metals, its plasma frequencies missed the measured ones by 13% in the median and were mostly too high, most of all in the magnets Fe and FeSn, at 1.7 and 2.6 times the measured."}, "notes": ["BoltzTraP2 interpolated the bands from 280 irreducible k-points. The sums over the Fermi surface are at 300 K, without spin–orbit coupling. The plasma frequency is Drude's, unscreened. All electrons are taken to have one mean free path λ, which isn't calculated. Correlations that make electrons heavier are left out.", "These figures depend on the U, and this method can leave a real Mott insulator metallic.", "These are the figures of the magnetic order that is given, and can change much with that order.", "The remaining notes are on the crystal's structure and ground state.", "r²SCAN+U can choose the wrong magnetic order, or give one to a crystal that really has none."], "caution": "The crystal's structure or ground state is in some doubt; see the notes after the results.", "values": {"plasma_frequency_eV": 1.67, "rms_fermi_velocity_1e5_m_per_s": 1.92, "resistivity_times_mean_free_path_1e-16_ohm_m2": 36.2, "lowest_plasma_frequency_eV": 1.42, "highest_plasma_frequency_eV": 1.86, "resistivity_times_mean_free_path_along_best_axis_1e-16_ohm_m2": 31.0, "resistivity_times_mean_free_path_along_worst_axis_1e-16_ohm_m2": 51.3, "spin_polarisation_of_current_percent": 100}, "structure": {"cell": {"a": 5.876, "b": 6.25, "c": 6.543}, "sites": [["Cr", "4c", 0.25, 0.25, 0.25], ["Cr", "4e", 0, 0.25, 0.7174], ["O", "4e", 0, 0.25, 0.4381], ["O", "8g", 0.25, 0.5555, 0.25], ["F", "4e", 0, 0.25, 0.05]], "relaxed_in": "r²SCAN+U (U = 1 eV on Cr)", "starting_structure": "a calculated one from the Alexandria database"}, "ground_state": {"method": "r²SCAN+U", "program": "dft", "energy_above_hull_meV_per_atom": 29, "magnetic_order": "ferromagnetic"}, "notes_on_the_results": {"notes": ["The plasma frequency is 1.86 eV along b, 1.69 along a and 1.42 along c, with a root mean square of 1.67.", "The resistivity times λ is 31.0 × 10⁻¹⁶ Ω m² along b, 32.2 along a and 51.3 along c, with a harmonic mean of 36.2.", "The mean plasma frequency is 1.67 eV for the majority spin and 0.00 eV for the minority spin, which add in squares. In these sums the two spins have 0.29 and 0.00 states per eV and atom. With one relaxation time, the current's spin polarisation is 100%, in favour of the majority spin.", "The remaining notes are on the crystal's structure and ground state.", "The crystal comes out as a metal with its U, which suits insulators: a U favours moments, and an order of charges or orbitals that would open a gap can be missed."]}, "run_times": {"this_property": ["r²SCAN+U single point with band energies, 3 runs (12 atoms, 9×9×9 k-mesh, spin-polarised): from 15 s (bands at 125 k-points) to 31 s (bands at 280 k-points) on 16 vCPUs, summing to 75 s.", "BoltzTraP2, band interpolation and Boltzmann transport, 2 runs (12 atoms, 4 bands): 6 s (125 irreducible k-points) and 6 s (280 irreducible k-points) on 4 vCPUs (Intel Xeon).", "Together these used 21 vCPU-minutes."]}}